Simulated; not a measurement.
{"formula": "V2O5", "space_group": "C2/m", "property": "a calculation that gave no result", "of": {"calculation": "a core-hole calculation", "settings": {"element": "V", "functional": "hse06"}}, "method": {"name": "a core-hole calculation in HSE06, for the crystal as relaxed in r²SCAN+rVV10", "program": "dft"}, "notes": ["The remaining notes are on the crystal's structure and ground state.", "The gap in r²SCAN+rVV10 is typically 20 to 30% too narrow, by our tests."], "caution": "The crystal's structure or ground state is in some doubt; see the notes after the results.", "structure": {"cell": {"a": 11.509, "b": 3.539, "c": 4.241, "beta": 90.38}, "sites": [["V", "4i", 0.1483, 0, 0.1091], ["O", "2a", 0, 0, 0], ["O", "4i", 0.1467, 0, 0.4811], ["O", "4i", 0.3186, 0, 0.9988]], "relaxed_in": "r²SCAN+rVV10", "starting_structure": "a calculated one from the Materials Project"}, "ground_state": {"method": "r²SCAN+rVV10", "program": "dft", "energy_above_hull_meV_per_atom": 15, "magnetic_order": "none"}, "notes_on_the_results": {"notes": ["The DFT code gave no binding energy, since with the hole the supercell's moments or occupations changed by more than it allows for a hole.", "The remaining notes are on the crystal's structure and ground state.", "The crystal's relaxation began in space group P-1 with 14 atoms in the primitive cell, and ended within 0.03 Å of the higher symmetry of space group C2/m.", "The crystal lies 15 meV per atom above another structure of this formula, one from our own calculations in space group P4/n."]}, "run_times": {"this_calculation": ["HSE06 single point (7 atoms, 80 k-points): 7 s on 16 vCPUs (AMD EPYC).", "r²SCAN DFPT permittivity and Born charges with their ground state (7 atoms, 192 k-points, further k-points of its own for the field's response): 12 s on 16 vCPUs (AMD EPYC).", "pydefect, image-charge correction: 1 s on 4 vCPUs (AMD EPYC).", "HSE06 ΔSCF core-level binding energy from a ground state and a spin-polarised core-hole run, with its final state rejected (42 atoms, 16 k-points): 24 min on 16 vCPUs (AMD EPYC).", "Together these used 6.4 vCPU-hours."]}}